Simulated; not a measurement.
{"formula": "Ca4Al6WO16", "space_group": "I-43m", "property": "relaxed structure and ground state", "method": {"name": "rev-vdW-DF2", "program": "VASP 6.6.1", "in_general": "The crystal is relaxed with density functional theory in VASP, a plane-wave PAW code, using rev-vdW-DF2, a nonlocal van der Waals functional, with spin. DFT starts from a learned potential's guess (PET-MAD or PET-OMat) where that lies near the starting structure, and from the starting structure too where the guess goes far. A few collinear magnetic orders are tried wherever a moment survives, and the relaxation keeps the starting symmetry unless such an order lowers it. All this is at 0 K, for perfectly ordered crystals, without zero-point energy, spin–orbit coupling or a Hubbard U. VASP gives the energies, forces and stresses, and our own optimiser moves the atoms and the cell, with the stress corrected for the finite cutoff."}, "structure": {"cell": {"a": 9.397}, "sites": [["Ca", "8c", 0.2501, 0.2501, 0.2501], ["Al", "12d", 0.25, 0.5, 0], ["W", "2a", 0, 0, 0], ["O", "8c", 0.1099, 0.1099, 0.1099], ["O", "24g", 0.1533, 0.1533, 0.5459]], "relaxed_in": "rev-vdW-DF2", "starting_structure": "a calculated one from the Materials Project", "before_relaxation": {"space_group": "I-43m", "cell": {"a": 9.46}, "sites": [["Ca", "8c", 0.249, 0.249, 0.249], ["Al", "12d", 0.25, 0.5, 0], ["W", "2a", 0, 0, 0], ["O", "8c", 0.1104, 0.1104, 0.1104], ["O", "24g", 0.1534, 0.1534, 0.5437]]}}, "values": {"volume_Å3_per_atom": 15.36, "density_g_per_cm3": 3.05, "formation_energy_eV_per_atom": -3.083, "band_gap_eV": 3.87, "least_direct_gap_eV": 3.87, "magnetic_order": "none"}, "notes_on_the_results": {"notes": ["Relaxed Ca₄Al₆WO₁₆: space group I-43m, 27 atoms in the primitive cell, 15.36 Å³ per atom, 3.05 g/cm³", "Neighbours: Ca has 7 O (1 at 2.28, 3 at 2.31 and 3 at 3.06 Å). Al has 4 O at 1.76 Å [AlO₄ tetrahedron, angles 106 to 118°]. W has 4 O at 1.79 Å [WO₄ tetrahedron]. O1 has 1 W at 1.79 Å and 1 Ca at 2.28 Å. O2 has 2 Al at 1.76 Å (142° apart) and 2 Ca at 2.31 and 3.06 Å. The shortest Ca–Al distance is 3.32 Å and Al–Al 3.32 Å.", "Formation energy: −3.083 eV per atom, from fcc Ca (space group Fm-3m), fcc Al (space group Fm-3m), bcc W (space group Im-3m) and O₂ molecules.", "Magnetism: no moments survive from a start with parallel spins.", "Band gap (rev-vdW-DF2): 3.87 eV, direct, at Γ."]}, "run_times": {"this_calculation": ["The learned potential PET-MAD, first guess at the structure, which DFT may not use (27 atoms): 17 s on 4 vCPUs (AMD EPYC).", "VASP, rev-vdW-DF2 single point, 2 runs (27 atoms): 84 s (4×4×4 k-mesh) and 5.5 min (3×3×3 k-mesh, spin-polarised, light settings) on 32 vCPUs (AMD EPYC).", "The learned potential PET-OMat, finite-difference Hessian to precondition DFT's relaxation (27 atoms): 12 s on 4 vCPUs (AMD EPYC).", "VASP, rev-vdW-DF2 relaxation (27 atoms, 3×3×3 k-mesh, 4 steps): 3.5 min on 32 vCPUs (Intel Xeon).", "VASP, rev-vdW-DF2 single point with band energies (27 atoms, 3×3×3 k-mesh, bands at 24 k-points): 5.5 min on 32 vCPUs (AMD EPYC).", "Together these used 8.5 vCPU-hours."]}}